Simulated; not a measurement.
{"formula": "Sn2P2S6", "space_group": "Pc", "property": "the band gap in LAK, TASK, mTASK or HLE17, semilocal stand-ins for a hybrid", "method": {"name": "a meta-GGA made for gaps, starting from the crystal as relaxed in r²SCAN", "program": "VASP 6.6.1", "settings": {"functional": "mTASK"}, "run_in": "mTASK", "in_general": "Each meta-GGA is self-consistent on the ground state's structure and magnetic order, without spin–orbit coupling. Against measured gaps, our mean signed errors for s–p semiconductors and for insulators over 4.5 eV were: TASK +0.1 and −0.5 eV, mTASK +0.4 and +0.5, LAK −0.2 and −2.4, HLE17 −0.3 and −1.7, and r²SCAN −0.6 and −2.5. All were low for oxides with empty d shells, and TASK averaged −0.7 in oxides and fluorides. VASP gives the levels, and our own scripts find the band edges. Any check in GPAW calls Libxc through a wrapper of our own for LAK and HLE17, and makes some of its PAW files afresh."}, "structure": {"cell": {"a": 6.601, "b": 7.577, "c": 11.885, "beta": 123.88}, "sites": [["Sn", "2a", 0, 0.1042, 0], ["Sn", "2a", 0.4599, 0.3623, 0.5175], ["P", "2a", 0.08, 0.3628, 0.6414], ["P", "2a", 0.3289, 0.1435, 0.7708], ["S", "2a", 0.101, 0.0527, 0.2494], ["S", "2a", 0.3121, 0.4507, 0.1524], ["S", "2a", 0.4889, 0.0681, 0.6723], ["S", "2a", 0.5569, 0.2309, 0.9612], ["S", "2a", 0.8575, 0.2513, 0.4562], ["S", "2a", 0.905, 0.4525, 0.726]], "relaxed_in": "r²SCAN", "starting_structure": "a measured one from the Crystallography Open Database"}, "values": {"band_gap_in_mTASK_in_eV": 3.19, "excess_of_the_least_direct_gap_over_the_band_gap_in_mTASK_in_eV": 0.05}, "notes_on_the_results": {"notes": ["Band gap in mTASK, by VASP, on the structure that r²SCAN gave: 3.19 eV, indirect, from a point near k = (0.13, 0.33, −0.16) to the zone-boundary point k = (0.5, 0, −1). The least direct gap is 3.25 eV, at the zone-boundary point k = (0.5, 0, −1). Here k is in the reciprocal axes of the conventional cell.", "Band gap in r²SCAN itself, by our DFT code in the ground state: 2.38 eV, indirect, from a point near k = (0.06, 0.29, −0.07) to a point near k = (0.5, 0.21, −1)."]}, "run_times": {"this_calculation": ["VASP, mTASK ground state and band-edge search (20 atoms, 24 k-points): 15 min on 16 vCPUs (Intel Xeon)."]}}